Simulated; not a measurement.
{"formula": "Ir6InB5", "space_group": "C2/m", "property": "Mössbauer parameters", "of": {"nucleus": "193Ir"}, "method": {"name": "r²SCAN", "program": "dft", "known_error": "These runs use's own PAW data, which differ from the ground state's."}, "notes": ["Spin–orbit coupling is left out, which can move the gradients at and beside Ir and In. In our tests it moved some heavy elements' by next to nothing, and Bi's in Bi₂Se₃ by over half.", "Where the asymmetry is near 1, the signs and Vzz's axis say little."], "values": {"sites": {"Ir1": {"isomer_shift_mm_per_s": -0.02, "quadrupole_splitting_mm_per_s": 3.13, "Vzz_1e21_V_per_m2": 20.2, "asymmetry": 0.21, "Vzz_axis": "at 87° to its shortest bond (to B)"}, "Ir2": {"isomer_shift_mm_per_s": -0.13, "quadrupole_splitting_mm_per_s": 4.05, "Vzz_1e21_V_per_m2": 22.8, "asymmetry": 0.99}}, "mean_isomer_shift_mm_per_s": -0.09}, "structure": {"cell": {"a": 6.482, "b": 8.652, "c": 6.162, "beta": 118.88}, "sites": [["Ir", "4i", 0.3327, 0, 0.7344], ["Ir", "8j", 0.1389, 0.2843, 0.7516], ["In", "2a", 0, 0, 0], ["B", "2d", 0, 0.5, 0.5], ["B", "4g", 0, 0.3057, 0], ["B", "4h", 0, 0.104, 0.5]], "relaxed_in": "r²SCAN", "starting_structure": "a calculated one from the Alexandria database"}, "ground_state": {"method": "r²SCAN", "program": "dft", "energy_above_hull_meV_per_atom": 82, "magnetic_order": "none"}, "notes_on_the_results": {"notes": ["The parameters are for atoms at rest. Velocities are for the γ ray of 73 keV. The splitting has the sign of eQVzz, for the ground level's tabulated quadrupole moment Q of +751 mb (Stone, IAEA, INDC(NDS)-0833, 2021). A site's number counts its element's sites in the structure's order.", "At Ir2 the asymmetry is so near 1 that the quadrupole splitting and Vzz have no sign.", "By Löwdin's projections in the DFT code, Ir1's d orbitals hold 7.82 electrons, and dxy + dx²−y² − (dxz + dyz)/2 − dz² is −0.21, with z along the axis of Vzz; Ir2's d orbitals hold 7.90 electrons, and dxy + dx²−y² − (dxz + dyz)/2 − dz² is +0.07, with z along the axis of Vzz. These counts move charge from anions to cations, so they compare only between sites with like neighbours, and to about 0.03 electron. A positive imbalance makes Vzz more positive, but uneven p orbitals, which aren't counted, often outweigh it.", "The isomer shift is against Ir metal, from the density at the nucleus by a straight line that is fitted to the measured shifts of 7 sites. So few sites make the known error itself unsure, and five of them are complex ions, which we calculated in salts of our own choice."]}, "run_times": {"this_property": ["r²SCAN single point with electric field gradients (12 atoms, 1,200 k-points): 76 s on 4 vCPUs (Intel Xeon).", "r²SCAN single point with electric field gradients on a coarser k-mesh as a check (12 atoms, 648 k-points): 18 s on 4 vCPUs (AMD EPYC).", "r²SCAN single point (12 atoms, 648 k-points): 14 s on 16 vCPUs (AMD EPYC).", "Together these used 10 vCPU-minutes."]}}